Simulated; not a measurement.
{"formula": "SrAg6O4", "space_group": "Pnna", "property": "refractive index and optical absorption", "method": {"name": "r²SCAN by independent particles, moved to HSE06's gap, without excitons, local fields, phonons or spin–orbit coupling", "program": "dft", "known_error": "In our tests on 54 crystals with direct gaps over 1.2 eV, it missed the refractive index measured below the gap by 3% on average, while Abbe numbers were about a quarter too high, and absorption near the edge was often only half the measured."}, "notes": ["The onsets share the error of HSE06's gap. In our tests on 80 compounds of Cu or Ag, HSE06 missed the measured gap by 0.35 eV on average, and was usually too narrow.", "Coordinates of k are in the reciprocal axes of the conventional cell.", "The remaining notes are on the crystal's structure and ground state.", "r²SCAN puts Cu's and Ag's filled d levels too high, so such a compound's gap is typically 0.8 to 1.5 eV too narrow, and can close."], "caution": "Some of these results are doubtful; see the notes after them.", "structure": {"cell": {"a": 6.497, "b": 12.459, "c": 8.937}, "sites": [["Ag", "4a", 0, 0, 0], ["Ag", "4d", 0.0933, 0.25, 0.25], ["Ag", "8e", 0.076, 0.739, 0.4604], ["Ag", "8e", 0.2076, 0.1212, 0.7355], ["Sr", "4c", 0.25, 0, 0.382], ["O", "8e", 0.0457, 0.6199, 0.917], ["O", "8e", 0.0923, 0.6033, 0.3268]], "relaxed_in": "r²SCAN", "starting_structure": "a measured one from the Crystallography Open Database"}, "values": {"refractive_index_at_long_wavelengths": 2.47, "electronic_permittivity": 6.12, "refractive_index_at_589_nm": 2.72, "refractive_index_at_589_nm_by_polarisation": {"along a": 2.7, "along b": 2.76, "along c": 2.71}, "birefringence_at_long_wavelengths": 0.029, "birefringence_at_589_nm": 0.061, "abbe_number": null, "onset_of_direct_absorption_at_1_per_μm_eV": 2.34, "onset_above_band_gap_eV": 0.37, "onset_of_direct_absorption_at_10_per_μm_eV": 2.85, "direct_absorption_at_589_nm_per_μm": 0.013, "efficiency_of_an_ideal_solar_cell_0.5_μm_thick_by_direct_absorption_percent": 13.4}, "ground_state": {"method": "r²SCAN", "program": "dft", "energy_above_hull_meV_per_atom": 2, "magnetic_order": "none"}, "notes_on_the_results": {"notes": ["Every transition is moved up by 0.79 eV, which makes the least direct gap 2.01 eV, as in HSE06. The band gap in HSE06 is 1.97 eV, and without phonons nothing is absorbed between the two.", "The transition across r²SCAN's least direct gap, at a point near k = (0, 0, 0.12), is forbidden or nearly so: its Kane energy 2|p|²/m is under 0.01 eV. The first transition at that point whose mean Kane energy is 1 eV or more lies 1.43 eV higher.", "Direct absorption that is under 1 per μm, but can still matter in a thick piece, begins at the least direct gap of 2.01 eV.", "Some polarisation reaches 1 per μm at 2.31 eV, and at 2.44 eV all of them do, a spread of 0.13 eV. By axis, it is first reached at 2.36 eV along a, 2.31 eV along b and 2.44 eV along c.", "Up to 9 eV, the mean ε₂, smoothed by 0.1 eV, has a peak of 8.7 at 4.3 eV.", "Light of 589 nm lies above the direct gap, so the index there is the real part of a complex one, which we haven't tested and which can change fast with the wavelength. The mean index rises by 0.2865 from 656 to 486 nm, for an Abbe number of 6.0, which doesn't count, since the crystal absorbs at or near those wavelengths.", "Sunlight (AM1.5G) offers 15.2 mA/cm² above the band gap of 1.97 eV, of which a film 500 nm thick on a mirror, with no reflection at its front, absorbs 8.8. With only the radiative loss of a perfect absorber with that gap, a film's efficiency would be 13.4%."]}, "run_times": {"this_property": ["HSE06 single point with band energies (44 atoms, 16 k-points, bands at 6 k-points): 63 s on 32 vCPUs (AMD EPYC).", "r²SCAN single point with independent-particle optics (44 atoms, 36 k-points, 18-point k-mesh for the optics, 463 bands, k·p interpolation between the k-points): 92 s on 16 vCPUs (AMD EPYC).", "r²SCAN single point with independent-particle optics (44 atoms, 36 k-points, 1 k-point for the optics, 78 empty bands): 37 s on 16 vCPUs (AMD EPYC).", "Together these used 68 vCPU-minutes."]}}